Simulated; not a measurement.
{"formula": "LaY3Co2", "space_group": "C2/m", "property": "Bader charges", "method": {"name": "r²SCAN, with Bader's analysis of the density", "program": "our DFT code", "known_error": "In our tests on over 100 crystals, our DFT code's and VASP's mean charges of an element differed by 0.01 e in the median, and by about 0.3 e at most, in perchlorates, where our DFT code's match a calculation with all the electrons."}, "notes": ["Sites are numbered by element in the order of the structure's list, and are given only where an element's atoms differ by 0.05 e or more.", "A Bader charge is not an oxidation state: in a salt it's usually smaller, and in an alloy it also counts how the atoms share the space.", "Our own script averages the atoms' charges, and gives any maximum of the density on a bond between two like atoms of a non-metal or metalloid to those atoms.", "Electrons between the atoms, as in an electride, count as an atom's unless the density has a maximum there.", "The remaining notes are on the crystal's structure and ground state.", "r²SCAN puts the magnetic metals Cr, Fe and Co too low in energy beside many of their compounds, so one that has been made can seem unstable, most of all where that element is among its competing phases.", "r²SCAN can give a metal moments that are too large, or that the real one lacks, and can choose the wrong order."], "structure": {"cell": {"a": 17.115, "b": 3.727, "c": 12.297, "beta": 125.81}, "sites": [["La", "4i", 0.1588, 0, 0.2541], ["Y", "4i", 0.1535, 0, 0.7494], ["Y", "4i", 0.4134, 0, 0.0587], ["Y", "4i", 0.4175, 0, 0.5504], ["Co", "4i", 0.2349, 0, 0.0413], ["Co", "4i", 0.238, 0, 0.547]], "relaxed_in": "r²SCAN", "starting_structure": "a calculated one from the Alexandria database"}, "values": {"mean_charges_e": {"La": 0.7, "Y": 0.79, "Co": -1.53}, "charges_of_unlike_sites_e": {"Y1": 0.98, "Y2": 0.69, "Y3": 0.69, "Co1": -1.68, "Co2": -1.39}, "mean_basin_volumes_Å3": {"La": 29.9, "Y": 27.1, "Co": 23.9}}, "ground_state": {"method": "r²SCAN", "program": "our DFT code", "energy_above_hull_meV_per_atom": 62, "magnetic_order": "ferrimagnetic"}, "run_times": {"this_property": ["Our DFT code, r²SCAN single point with Bader charges (12 atoms, 300 k-points, spin-polarised): 2.0 min on 16 vCPUs (AMD EPYC)."]}}